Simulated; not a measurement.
{"formula": "Y4AuSe3", "space_group": "Cmmm", "property": "orbital make-up of the electronic states", "method": {"name": "r²SCAN, with Löwdin's projections of the states", "program": "our DFT code", "known_error": "In our tests on 61 crystals, our DFT code and VASP agreed within 0.05 eV on a centre and 1 point on a share nine times in ten, but another choice of orbitals often changes a share by 10 to 60% of itself, and typically moves a centre by 0.1 eV, or by 0.3 for an early metal's d and 0.7 for a metal's p."}, "notes": ["Our DFT code projects the states on free atoms' orbitals, made orthogonal by Löwdin's method, and our own script averages over energy, so counts and shares are approximate.", "A shell's centre is the mean energy of the middle 80% of its filled states, over all its element's atoms, and its marks are the means around their 10% and 90% points. Its count includes its share of the bonds, so a formally empty shell has one too.", "Energies are from the Fermi level, and states are counted down to −12 eV, or −17 for Y 4d and Se 4p. A shell may have gaps between its marks, so its centre is a mean and needn't be a level. Weight in a distant band can pull a mark far out, and the centre too.", "Densities of states are of both spins, and are converged to about 5%, except beside narrow peaks and in dips. Those at the Fermi level are averaged over about 0.1 eV, so beside a steep edge they take in its tail.", "The rest of the states lies in shells that aren't named, such as most elements' outer s, or in no orbital, as between the atoms. Most metals' empty p shells aren't projected on, so their neighbours' counts and shares take in part of that weight.", "The d shell of Y is wide enough to take in part of the neighbours' states, so its weight in the filled states and at the Fermi level can be too high.", "These states are calculated without spin–orbit coupling, which would split Au 5d and Se 4p."], "values": {"filled_shells": {"Y 4d": {"electrons_per_atom": 2.1, "centre_eV": -3.03, "lower_mark_eV": null, "upper_mark_eV": -0.2}, "Au 5d": {"electrons_per_atom": 9.5, "centre_eV": -5.31, "lower_mark_eV": -5.6, "upper_mark_eV": -4.6}, "Se 4p": {"electrons_per_atom": 4.6, "centre_eV": -4.72, "lower_mark_eV": -5.9, "upper_mark_eV": -3.9}}, "states_at_the_fermi_level_per_eV_per_atom": 0.56, "mean_states_per_eV_per_atom_in_ranges_from_the_fermi_level": {"−1.5 to 0 eV": 0.42, "−0.3 to 0 eV": 0.55, "0 to 0.3 eV": 0.41, "0 to 1.5 eV": 0.47}, "shares_at_the_fermi_level_percent": {"Y 4d": 76, "Se 4p": 6, "Au 5d": 2, "the rest": 16}, "states_at_the_fermi_level_per_eV_per_atom_of_its_element": {"Y 4d": 0.85, "Au 5d": 0.067, "Se 4p": 0.093}}, "structure": {"cell": {"a": 8.409, "b": 11.694, "c": 4.016}, "sites": [["Y", "4g", 0.2578, 0, 0], ["Y", "4j", 0, 0.2533, 0.5], ["Au", "2c", 0.5, 0, 0.5], ["Se", "2d", 0, 0, 0.5], ["Se", "4e", 0.25, 0.25, 0]], "relaxed_in": "r²SCAN", "starting_structure": "a calculated one from the Alexandria database"}, "ground_state": {"method": "r²SCAN", "program": "our DFT code", "energy_above_hull_meV_per_atom": 25, "magnetic_order": "none"}, "notes_on_the_results": {"notes": ["Part of Y 4d lies far down, among the s bands, which pull its lower mark down to −8.6 eV, so that isn't given as a value.", "Within 1.5 eV of the Fermi level the density of states, per eV and atom and averaged over about 0.1 eV, is highest (0.77) at −0.65 eV. It stays above half of that from −0.93 to +0.18 eV. Unaveraged, it is under 0.002, as in a gap or a very light band, from about −3.28 to −1.43 eV."]}, "run_times": {"this_property": ["Our DFT code, r²SCAN single point with density of states (8 atoms, 225 k-points, 1,600-point k-mesh for the density of states): 25 s on 16 vCPUs (AMD EPYC)."]}}